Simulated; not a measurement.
{"formula": "CaMoO4", "space_group": "I4_1/a", "property": "point defect", "of": {"defect": "Ca on Mo's site"}, "method": {"name": "HSE06 supercell at one k-point, with the atoms relaxed from where r²SCAN left them after a search in PBEsol, and corrected for its size, with r²SCAN's changes of energy in a larger supercell of 144 atoms", "program": "VASP 6.6.1, with our DFT code for the band gap and the permittivities, and pydefect 0.10.1 for the correction", "known_error": "This sort of defect wasn't checked systematically, but donors' levels deeper than 0.1 eV were 0.3 eV from measured ones on average, and anion vacancies' 0.5 eV; those tests had no larger supercell and no relaxation in the hybrid."}, "notes": ["Charges from +4 to −4 were calculated, in a supercell of 60 atoms whose images lie 10.0 Å apart. There, at one mean-value k-point, away from Γ, VASP relaxed 41 defect structures with PBEsol, and then, with r²SCAN, the best at each charge that the defect held. A relaxation stops, often at its first step in the second functional, once it is predicted to gain under 4 meV more in the first or 8 meV in the second, and that gain is counted. One that runs out of steps may have up to 50 meV left. The size correction (after Kumagai and Oba) uses a static permittivity of 9.5 to 11.6 by axis.", "This Ca has no valence electron left to give once the defect's charge is −4, so at −2 and 0 the further holes are on the host's atoms. Only the nearest neighbours are listed, so longer bonds may be left out.", "The remaining notes are on the crystal's structure and ground state.", "In a wide-gap oxide of Ti, V, Nb, Ta, Mo or W, the gap in r²SCAN is typically 0 to 15% below the measured edge of absorption, by our tests."], "caution": "Some of these results are doubtful; see the notes after them.", "values": {"host_band_gap_eV": 5.06, "stable_charges": [4, 3, 2, 1, 0, -1, -2, -4], "transition_levels": [{"charges": "+4/+3", "above_valence_band_eV": 0.45, "below_conduction_band_eV": 4.61}, {"charges": "+3/+2", "above_valence_band_eV": 1.63, "below_conduction_band_eV": 3.43}, {"charges": "+2/+1", "above_valence_band_eV": 1.77, "below_conduction_band_eV": 3.29}, {"charges": "+1/0", "above_valence_band_eV": 2.0, "below_conduction_band_eV": 3.06}, {"charges": "0/-1", "above_valence_band_eV": 2.21, "below_conduction_band_eV": 2.85}, {"charges": "-1/-2", "above_valence_band_eV": 2.66, "below_conduction_band_eV": 2.4}, {"charges": "-2/-4", "above_valence_band_eV": 3.2, "below_conduction_band_eV": 1.86}]}, "structure": {"origin_choice": 2, "cell": {"a": 5.226, "c": 11.382}, "sites": [["Ca", "4a", 0, 0.25, 0.125], ["Mo", "4b", 0, 0.25, 0.625], ["O", "16f", 0.1505, 0.0075, 0.7098]], "relaxed_in": "r²SCAN", "starting_structure": "a measured one from the Crystallography Open Database"}, "ground_state": {"method": "r²SCAN", "program": "our DFT code", "energy_above_hull_meV_per_atom": 0, "magnetic_order": "none"}, "notes_on_the_results": {"notes": ["VASP then relaxed the perfect cell and nine of the defect's structures in HSE06, on the same lattice. The perfect cell's atoms moved by up to 0.02 Å, which gained 0.24 eV, and the defect's structures were given the same moves beforehand. The valence-band top is the perfect cell's highest level, moved by r²SCAN's step from its k-point to the true top. The gap of 5.06 eV is HSE06's by our DFT code on r²SCAN's structure, plus the 0.18 eV by which relaxing widened it at the cell's k-point.", "With r²SCAN, VASP also relaxed the states that are stable or nearly so in a larger supercell, of 144 atoms whose images lie 12.5 Å apart, and corrected them likewise. That changed their energies by +0.13 eV at +4, −0.02 eV at +3, −0.03 eV at +2, +0.34 eV at +1, +0.40 eV at 0, +0.18 eV at −1, +0.14 eV at −2, +0.33 eV at −3 and +0.39 eV at −4. HSE06 wasn't run in that cell, and its energies at those charges are given the same changes. A still larger cell might move a level by up to as much again, either way.", "As the Fermi level rises through the gap, the defect's charge goes from +4 to +3, then +2, then +1, then 0, then −1, then −2, then −4. (+4/+3) lies 0.45 eV above the valence-band top and 4.61 eV below the conduction-band bottom. (+3/+2) lies 1.63 eV above the valence-band top and 3.43 eV below the conduction-band bottom. (+2/+1) lies 1.77 eV above the valence-band top and 3.29 eV below the conduction-band bottom. (+1/0) lies 2.00 eV above the valence-band top and 3.06 eV below the conduction-band bottom. (0/−1) lies 2.21 eV above the valence-band top and 2.85 eV below the conduction-band bottom. (−1/−2) lies 2.66 eV above the valence-band top and 2.40 eV below the conduction-band bottom. (−2/−4) lies 3.20 eV above the valence-band top and 1.86 eV below the conduction-band bottom. It takes more than one electron at once (negative U), and there the charge −3 lies 0.29 eV higher.", "Counting from the valence-band top, the study from r²SCAN's energies, in HSE06's gap of 4.88 eV on r²SCAN's structure, has (+4/+3) at 0.31 eV; (+3/+2) at 1.35 eV; (+2/+1) at 1.62 eV; (+1/0) at 1.93 eV; (0/−1) at 1.99 eV; (−1/−2) at 2.57 eV; (−2/−4) at 3.03 eV.", "At a charge of −4, it has 8 O at 2.25 to 2.72 Å, where Mo had 4 O at 1.76 Å. At a charge of −2, it has 6 O at 2.17 to 2.51 Å, where Mo had 4 O at 1.76 Å, and lies 0.3 Å off the site, and one O atom has moved 1.6 Å off its site, and two O have formed a bond of 1.46 Å. At a charge of −1, with one unpaired electron and 90% of the atoms' spin on two O, it has 6 O at 2.13 to 2.45 Å, where Mo had 4 O at 1.76 Å, and lies 0.5 Å off the site, and one O atom has moved 1.7 Å off its site, and two O have formed a bond of 1.33 Å. At a charge of 0, it has 6 O at 2.12 to 2.46 Å, where Mo had 4 O at 1.76 Å, and lies 0.5 Å off the site, and one O atom has moved 1.8 Å off its site, and two O have formed a bond of 1.41 Å. At a charge of +1, with one unpaired electron and 89% of the atoms' spin on two O, it has 7 O at 2.20 to 2.63 Å, where Mo had 4 O at 1.76 Å, and lies 0.5 Å off the site, and one O atom has moved 1.8 Å off its site, and two O have formed a bond of 1.42 Å.", "The defect's own relaxation in HSE06 gained 0.08 eV at +4, 0.05 eV at +3, 0.05 eV at +2, 0.09 eV at +1, 0.08 eV at 0, 0.03 eV at −1, 0.02 eV at −2, 0.03 eV at −3 and 0.02 eV at −4.", "At a charge of −2 the defect can capture a hole from the valence-band top, which frees 2.66 eV. Its luminescence isn't settled, since the run at a charge of −1 with the atoms held didn't finish.", "In r²SCAN another spin lay about as low at a charge of +4. The hybrid wasn't run with that spin, so such a charge may be more stable than it seems here.", "The charges +2, +1 and 0 are stable by 0.11 eV at most, which is within this method's error, so they may not all be stable. In the study in r²SCAN, the last hole at a charge of +4 is bound hardly more deeply, if at all, than one that traps itself in the perfect crystal, which gains 0.41 eV with its self-interaction avoided. So it may belong or pass to the host, and that charge may not be stable. In such a compound of Mo, HSE06's gap may be too wide as well as too narrow, and the levels' depths err with it.", "The remaining notes are on the crystal's structure and ground state.", "Learned potentials relaxed some other structures of this formula and put them higher, and DFT didn't calculate them, so one may still be lower."]}, "run_times": {"this_property": ["Our DFT code, r²SCAN single point (12 atoms, 75 k-points): 8 s on 4 vCPUs (AMD EPYC).", "Our DFT code, HSE06 single point with band energies (12 atoms, 32 k-points, bands at 2 k-points): 21 s on 16 vCPUs (AMD EPYC).", "Our DFT code, r²SCAN single point with band energies (12 atoms, 128 k-points, bands at 4 k-points): 6 s on 4 vCPUs (AMD EPYC).", "Our DFT code, r²SCAN DFPT Γ-point phonons, permittivity and Born charges with their ground state (12 atoms, 75 k-points, further k-points of its own for the field's response): 16 s on 16 vCPUs (AMD EPYC).", "pydefect, finite-size charge corrections, 59 runs: 2 to 4 s each on 4 vCPUs, summing to 2.2 min.", "Its runs, timed or not, include those on the perfect crystal, and the semilocal search for the defect's structures."]}}